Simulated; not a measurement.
{"material": "amorphous SiO₂/largely crystalline HfO₂ with an oxide layer of 75% Sn and 25% Nd", "family": "dipole layers between amorphous silica and largely crystalline hafnia", "design": {"dopant": "Sn", "codopant": "Nd", "share": 25}, "added_cations_1e14_per_cm2": {"Nd": 1.81, "Sn": 5.44}, "method": "Learned potentials made this structure. NEP89 quenched the two films, and PET-MAD relaxed them, and then, with every mass set to 25 u, melted the middle of the stack at 5000 K, held it at 3200 K for 4.5 ps, cooled it to 1400 K in 9 ps and then to 100 K, and relaxed it. r²SCAN in our DFT code at 500 eV (PAW, Γ point, dipole correction) then relaxed it for up to 12 steps, towards 0.12 eV/Å. Atoms tagged 0 stayed where the potentials put them, and those tagged 2 moved as one body. The undoped stacks' and crystalline oxides' values were calculated beforehand in our DFT code, with the same PAW files. A threshold shift is the vacuum step of a blank, which is the same stack with a layer of HfO₂, less this stack's. The learned potential is poor for open 4f shells, so it melted La in place of Nd, and only the DFT relaxation tells the two apart. There Nd is trivalent, with its 4f electrons held in the core, so their levels are left out of the gap.", "check_against_measurements": "This method missed its check: for six elements, differences between mean shifts were 0.32 V off, where 0.25 was allowed and predicting no change gives 0.44. That supports a large change's direction, and not its size. The other quantities are unchecked. No measured shift was compared for Nd. No measured shift was compared for Sn.", "limits": "There is no silicon channel, gate metal or fixed charge, and the layer was put at the interface by hand. The potentials have no explicit long-range electrostatics. PET-MAD's energies favour large dipoles more than r²SCAN's do, so it probably exaggerates differences between layers. The slab's free faces can set its gap. The melt's height is fixed by an assumed volume for each oxide, which the added thickness mostly repeats.", "note": "This is one small glass. Its step scatters from glass to glass by 0.6 to 1.2 V, depending on the layer, so only the mean of many is a prediction. A state's shares are as our DFT code divides it among the atoms, and another division would give other shares.", "caution": "Some of these results are doubtful; see the notes after them.", "zero_of_the_shifts": "The blank only adds HfO₂ to HfO₂, which should shift nothing, yet its vacuum step lies 0.26 ± 0.05 V from that of the stack with no layer, for an unknown cause. So the zero of these shifts is unsure by about that much, and those from the blank were mostly more negative than the measured ones. This layer's mean shift is negative from the blank and positive from the stack with no layer, so the calculation doesn't show which way it moves a threshold.", "threshold_shift_of_all_cells_V": {"mean": -0.174, "standard_error": 0.07, "cells": 122, "mean_from_the_stack_with_no_layer": 0.072}, "r2SCAN": {"vacuum_step_hafnia_less_silica_eV": -1.533, "slab_gap_eV": 0.778, "highest_filled_state_shares": {"O": 0.95, "Si": 0.0, "Hf": 0.04, "Sn": 0.01, "Nd": 0.0}, "lowest_empty_state_shares": {"O": 0.54, "Si": 0.01, "Hf": 0.03, "Sn": 0.41, "Nd": 0.0}, "threshold_shift_V": 0.15, "largest_force_left_eV_per_angstrom": 1.255, "dopants": {"Nd": {"effective_coordination_number": 5.78, "oxygen_bond_angstrom": 2.416, "share_of_its_oxygens_on_Si": 0.64, "share_of_its_oxygens_on_Hf": 0.18}, "Sn": {"effective_coordination_number": 5.01, "oxygen_bond_angstrom": 2.061, "share_of_its_oxygens_on_Si": 0.32, "share_of_its_oxygens_on_Hf": 0.6}}, "Si_O_Si_bridges": 41, "oxygens_on_one_Si": 14, "O_O_bonds": 0}, "structure_from_the_learned_potentials": {"cell_angstrom": [10.5, 10.5, 29.0], "elements": "O O O O O O O O Si O Si O O O Si O Si O O Si O Si O O Si Si Si O O O Si O O O Si O Si O O O Si O O O O O O O O Si Si Si Si O Si O O O O Si O O Si O Si O Si O O O Si Si Hf O O Hf Hf O O O O Hf O O O O O Hf O Hf O O O O Hf O O Hf O Hf O Hf O O O O O O Hf O O O O Hf Hf Hf O Hf O O Hf O O O Hf O Hf O O O Hf Hf O O Hf O Hf O O O Hf O Hf O Sn O O O Nd Sn O O O O Sn O Sn Nd O O O O Sn O O O Sn", "tags": "00101010110110110010100000011110010101010110100010100010111100111010101121212222121221211112112121121212221122221211212211212212212211211112121111111111111111111111111", "positions_angstrom": [[5.346, 7.885, 5.323], [6.791, 5.822, 5.724], [9.403, 0.092, 12.258], [0.037, 2.566, 6.539], [6.916, 3.943, 12.298], [3.437, 4.273, 7.958], [8.802, 5.703, 11.797], [1.665, 0.792, 5.571], [3.677, 9.065, 10.85], [8.538, 9.943, 9.8], [1.586, 2.216, 6.333], [7.303, 4.938, 9.776], [10.184, 8.383, 10.915], [2.336, 8.826, 7.07], [7.725, 0.779, 9.388], [2.273, 3.173, 10.249], [7.77, 0.373, 6.172], [4.191, 5.452, 5.7], [4.47, 2.38, 11.573], [1.474, 7.513, 7.546], [6.232, 0.707, 10.139], [8.383, 5.905, 5.993], [7.542, 0.557, 7.768], [5.347, 9.317, 7.52], [9.937, 8.491, 5.783], [5.214, 8.133, 8.634], [2.143, 9.734, 5.709], [0.164, 3.922, 12.178], [2.254, 8.548, 11.39], [3.854, 8.282, 9.441], [8.992, 9.425, 11.268], [5.153, 6.782, 7.719], [8.458, 3.424, 7.859], [2.92, 4.008, 12.873], [2.932, 2.97, 8.773], [3.7, 0.147, 10.558], [5.375, 6.476, 6.122], [6.087, 6.192, 14.456], [8.534, 5.994, 7.619], [9.56, 3.521, 14.624], [9.028, 3.075, 6.361], [9.621, 8.586, 17.915], [9.911, 4.823, 9.636], [8.937, 9.77, 5.873], [0.94, 6.215, 11.386], [9.098, 7.178, 5.247], [3.725, 9.862, 5.268], [1.899, 6.135, 6.766], [8.414, 2.031, 10.096], [8.52, 4.809, 8.729], [6.356, 7.989, 11.296], [2.922, 4.879, 6.527], [5.168, 9.394, 5.891], [10.449, 7.977, 7.238], [1.326, 0.969, 17.318], [0.84, 8.941, 5.004], [6.438, 8.088, 9.66], [2.088, 1.567, 12.469], [6.241, 6.416, 11.658], [2.87, 2.806, 11.773], [6.382, 10.398, 5.458], [2.355, 1.893, 7.72], [1.089, 7.672, 10.684], [4.374, 2.225, 9.044], [5.522, 7.579, 15.082], [8.192, 1.866, 5.664], [4.778, 1.346, 10.318], [2.261, 3.598, 5.736], [1.461, 7.33, 9.141], [8.988, 4.465, 5.509], [10.225, 5.172, 11.208], [7.283, 5.214, 11.396], [3.962, 2.391, 23.57], [1.579, 0.68, 20.448], [2.673, 4.144, 23.94], [8.195, 5.753, 19.909], [1.297, 4.143, 22.471], [0.175, 9.393, 22.174], [7.954, 5.886, 21.98], [7.949, 9.388, 21.979], [1.684, 10.032, 18.097], [3.959, 9.391, 23.571], [6.794, 4.166, 20.358], [5.428, 5.892, 22.173], [5.113, 7.641, 23.992], [1.498, 5.388, 18.015], [2.701, 9.391, 21.988], [5.699, 0.499, 18.449], [3.987, 0.826, 19.474], [3.111, 9.279, 16.481], [3.982, 7.475, 15.644], [7.919, 7.64, 23.932], [9.012, 0.546, 19.223], [10.41, 0.803, 16.556], [1.296, 7.644, 22.472], [1.683, 2.57, 15.055], [2.668, 0.641, 23.942], [2.69, 9.614, 19.861], [6.936, 5.778, 18.27], [3.965, 5.891, 23.568], [9.627, 5.753, 18.419], [6.548, 4.143, 22.466], [6.739, 0.602, 20.339], [10.359, 7.644, 23.996], [5.115, 4.142, 23.993], [2.671, 7.644, 23.944], [6.742, 7.598, 20.26], [1.381, 3.916, 20.348], [9.207, 9.391, 23.563], [2.704, 5.895, 21.987], [0.177, 2.393, 22.174], [5.423, 9.393, 22.176], [6.274, 2.459, 18.504], [9.209, 2.392, 23.564], [5.778, 7.569, 18.429], [8.836, 10.138, 17.007], [5.111, 0.642, 23.995], [2.738, 2.448, 19.902], [7.918, 0.644, 23.928], [10.358, 0.642, 23.992], [0.484, 7.273, 18.583], [5.663, 8.941, 14.257], [7.92, 4.144, 23.941], [7.061, 9.371, 18.341], [6.54, 0.643, 22.463], [7.951, 2.4, 21.98], [8.349, 9.263, 19.926], [0.18, 5.894, 22.179], [10.362, 4.141, 23.994], [4.002, 3.648, 19.1], [1.294, 0.643, 22.47], [9.209, 5.89, 23.566], [2.548, 9.648, 14.636], [9.273, 3.957, 20.178], [6.543, 7.643, 22.462], [4.204, 4.404, 16.233], [5.403, 4.328, 17.92], [1.928, 7.712, 17.131], [1.562, 7.927, 20.165], [2.703, 2.389, 21.988], [0.184, 4.003, 18.71], [5.425, 2.393, 22.175], [7.927, 2.407, 19.746], [9.357, 7.534, 20.193], [2.743, 1.075, 14.343], [8.103, 9.672, 15.297], [5.027, 10.22, 16.632], [1.377, 2.297, 18.257], [5.316, 3.81, 14.075], [2.857, 5.914, 16.601], [4.376, 6.182, 18.103], [4.273, 8.909, 18.724], [6.424, 7.603, 16.482], [7.698, 8.621, 11.893], [1.052, 4.087, 14.048], [6.847, 4.074, 16.119], [8.321, 2.694, 15.981], [8.812, 2.226, 12.359], [4.728, 1.442, 14.376], [7.33, 1.862, 14.32], [7.294, 1.066, 16.802], [2.704, 0.884, 16.468], [7.875, 6.052, 15.874], [1.551, 5.646, 15.078], [9.035, 3.008, 17.851], [4.958, 8.68, 11.751], [6.32, 0.172, 15.034]]}, "structure_after_r2SCAN": {"cell_angstrom": [10.5, 10.5, 29.0], "elements": "O O O O O O O O Si O Si O O O Si O Si O O Si O Si O O Si Si Si O O O Si O O O Si O Si O O O Si O O O O O O O O Si Si Si Si O Si O O O O Si O O Si O Si O Si O O O Si Si Hf O O Hf Hf O O O O Hf O O O O O Hf O Hf O O O O Hf O O Hf O Hf O Hf O O O O O O Hf O O O O Hf Hf Hf O Hf O O Hf O O O Hf O Hf O O O Hf Hf O O Hf O Hf O O O Hf O Hf O Sn O O O Nd Sn O O O O Sn O Sn Nd O O O O Sn O O O Sn", "tags": "00101010110110110010100000011110010101010110100010100010111100111010101121212222121221211112112121121212221122221211212211212212212211211112121111111111111111111111111", "positions_angstrom": [[5.346, 7.885, 5.323], [6.791, 5.822, 5.724], [9.384, 0.121, 12.195], [0.037, 2.566, 6.539], [6.81, 3.887, 12.227], [3.437, 4.273, 7.958], [8.731, 5.687, 11.85], [1.665, 0.792, 5.571], [3.613, 9.069, 10.748], [8.547, 9.85, 9.75], [1.586, 2.216, 6.333], [7.292, 4.975, 9.783], [10.105, 8.286, 11.008], [2.336, 8.826, 7.07], [7.742, 0.703, 9.375], [2.263, 3.112, 10.255], [7.77, 0.373, 6.172], [4.191, 5.452, 5.7], [4.468, 2.234, 11.548], [1.474, 7.513, 7.546], [6.238, 0.612, 10.106], [8.383, 5.905, 5.993], [7.542, 0.557, 7.768], [5.347, 9.317, 7.52], [9.937, 8.491, 5.783], [5.214, 8.133, 8.634], [2.143, 9.734, 5.709], [0.009, 3.885, 12.227], [2.195, 8.578, 11.332], [3.828, 8.198, 9.412], [8.952, 9.408, 11.251], [5.153, 6.782, 7.719], [8.458, 3.424, 7.859], [2.814, 3.583, 12.961], [2.932, 2.97, 8.773], [3.681, 0.115, 10.327], [5.375, 6.476, 6.122], [6.123, 5.653, 14.526], [8.534, 5.994, 7.619], [9.176, 3.844, 15.104], [9.028, 3.075, 6.361], [9.558, 7.986, 17.198], [9.882, 4.804, 9.68], [8.937, 9.77, 5.873], [0.92, 6.163, 11.396], [9.098, 7.178, 5.247], [3.725, 9.862, 5.268], [1.899, 6.135, 6.766], [8.388, 1.97, 10.091], [8.52, 4.809, 8.729], [6.282, 8.015, 11.333], [2.922, 4.879, 6.527], [5.168, 9.394, 5.891], [10.449, 7.977, 7.238], [1.079, 0.611, 17.021], [0.84, 8.941, 5.004], [6.397, 8.075, 9.7], [2.098, 1.205, 12.156], [6.187, 6.438, 11.732], [2.843, 2.548, 11.696], [6.382, 10.398, 5.458], [2.355, 1.893, 7.72], [1.028, 7.639, 10.689], [4.398, 2.26, 9.038], [5.562, 7.132, 14.999], [8.192, 1.866, 5.664], [4.802, 1.28, 10.22], [2.261, 3.598, 5.736], [1.405, 7.322, 9.146], [8.988, 4.465, 5.509], [10.149, 5.177, 11.248], [7.208, 5.217, 11.408], [3.658, 1.968, 23.353], [1.266, 0.228, 20.216], [2.37, 3.722, 23.723], [7.961, 5.361, 19.685], [0.993, 3.72, 22.253], [-0.129, 8.971, 21.956], [7.651, 5.464, 21.762], [7.645, 8.966, 21.762], [1.548, 9.703, 17.776], [3.655, 8.968, 23.353], [6.482, 3.756, 20.014], [5.124, 5.47, 21.955], [4.809, 7.219, 23.774], [1.227, 4.98, 17.798], [2.397, 8.969, 21.77], [5.412, 0.024, 18.274], [3.696, 0.429, 19.254], [2.92, 8.913, 16.193], [4.046, 7.089, 15.663], [7.615, 7.217, 23.714], [8.834, -0.033, 18.938], [10.112, 0.448, 16.356], [0.992, 7.222, 22.254], [0.826, 1.93, 14.473], [2.364, 0.219, 23.724], [2.414, 9.188, 19.626], [6.767, 5.326, 18.006], [3.661, 5.468, 23.351], [9.279, 5.298, 17.982], [6.244, 3.72, 22.248], [6.524, 0.168, 20.115], [10.056, 7.221, 23.778], [4.811, 3.719, 23.775], [2.367, 7.222, 23.726], [6.478, 7.131, 20.052], [1.047, 3.477, 20.128], [8.904, 8.968, 23.345], [2.401, 5.472, 21.769], [-0.127, 1.971, 21.957], [5.12, 8.971, 21.958], [5.985, 1.939, 18.288], [8.906, 1.97, 23.346], [5.567, 7.186, 18.24], [8.617, 9.622, 16.79], [4.807, 0.22, 23.777], [2.402, 2.004, 19.697], [7.614, 0.222, 23.71], [10.054, 0.22, 23.774], [0.253, 6.825, 18.242], [5.644, 8.411, 14.066], [7.617, 3.722, 23.723], [6.874, 8.928, 18.14], [6.237, 0.221, 22.245], [7.647, 1.978, 21.762], [8.067, 8.911, 19.774], [-0.124, 5.472, 21.962], [10.058, 3.718, 23.776], [3.655, 3.236, 18.976], [0.99, 0.22, 22.252], [8.905, 5.468, 23.348], [2.328, 9.257, 14.383], [8.983, 3.623, 19.973], [6.24, 7.22, 22.244], [4.014, 3.927, 16.167], [5.145, 3.789, 17.933], [1.879, 7.319, 17.0], [1.256, 7.545, 19.876], [2.399, 1.967, 21.771], [-0.088, 3.59, 18.487], [5.121, 1.971, 21.957], [7.626, 2.012, 19.528], [9.096, 7.152, 19.746], [2.454, 0.701, 14.04], [7.904, 9.443, 14.991], [4.798, 9.792, 16.399], [1.11, 1.926, 17.983], [5.267, 3.372, 13.891], [2.796, 5.517, 16.575], [4.223, 5.744, 18.058], [4.153, 8.546, 18.631], [6.559, 7.188, 16.35], [7.601, 8.718, 11.918], [0.945, 3.853, 14.001], [6.614, 3.529, 16.117], [8.113, 2.163, 15.872], [8.699, 2.203, 12.218], [4.489, 0.996, 14.133], [7.133, 1.623, 14.114], [7.072, 0.594, 16.576], [2.424, 0.637, 16.109], [7.561, 5.312, 16.128], [1.571, 5.362, 14.987], [8.754, 2.518, 17.76], [4.876, 8.771, 11.711], [6.074, -0.22, 14.743]]}, "notes_on_the_results": {"known_limit": "Where our DFT code holds a lanthanide's 4f shell in the core, it uses pslibrary's PAW files with an added f projector. That projector was set by agreement with VASP, so a repeat in VASP isn't wholly independent. "}, "run_times": ["melt and quench of 2 cells with the learned potential PET-MAD, 64 runs (167 atoms): 2,183 to 5,127 s each on 4 vCPUs (AMD EPYC, Intel Xeon).", "r²SCAN relaxation in our DFT code, 128 runs (167 atoms): 126 to 1,354 s each on 16 vCPUs (AMD EPYC, Intel Xeon).", "HSE06 single point in our DFT code, 3 runs (167 atoms): 932 to 1,155 s each on 16 vCPUs (Intel Xeon)."]}